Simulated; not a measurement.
{"formula": "PdTcF6", "space_group": "R-3", "property": "magnetic ground state among collinear orders", "method": {"name": "r²SCAN", "program": "dft", "known_error": "On insulators without a U in our tests, it told rightly whether a magnet has a net moment or is an antiferromagnet in 124 of 135, missed measured ordered moments by 0.4 μB on average, and gave an order to 9 of 22 that really have none. Its competing phases and elements may have used any of our builds. Put on one zero, their energies agreed within 0.13 meV per atom in nine of ten, but about one magnetic run in fifty ended in another state."}, "notes": ["The moments are spins alone, and a site's is that within a sphere whose radius is about 0.4 of its atom's shortest bond. That holds only a third to three quarters of a 4d or 5d ion's spin."], "caution": "Some of these results are doubtful; see the notes after them.", "values": {"magnetic_order": "ferrimagnetic", "kind_of_order_is_decided_in_this_method": true, "net_moment_μB_per_formula_unit": 1.0, "magnetisation_T": 0.11, "site_moments_μB": {"Pd": -1.38, "Tc": 1.66}, "list_of_orders": [{"order": "the ground state's order (spins opposed in all of the Pd–Tc pairs at 3.82 Å, none of the Pd–Pd pairs at 5.15 Å and none of the Tc–Tc pairs at 5.15 Å)", "energy_meV_per_magnetic_atom": -95}, {"order": "spins opposed in 2/3 of the Pd–Tc pairs at 3.82 Å, 2/3 of the Pd–Pd pairs at 5.15 Å and 2/3 of the Tc–Tc pairs at 5.15 Å", "energy_meV_per_magnetic_atom": -64}, {"order": "spins opposed in half of the Pd–Tc pairs at 3.82 Å, 2/3 of the Pd–Pd pairs at 5.15 Å and 2/3 of the Tc–Tc pairs at 5.15 Å", "energy_meV_per_magnetic_atom": -50}, {"order": "parallel spins", "energy_meV_per_magnetic_atom": 0}]}, "structure": {"cell": {"a": 5.091, "c": 14.336}, "sites": [["Pd", "3a", 0, 0, 0], ["Tc", "3b", 0, 0, 0.5], ["F", "18f", -0.0226, 0.3356, 0.9118]], "relaxed_in": "r²SCAN", "starting_structure": "a calculated one from the Open Quantum Materials Database"}, "ground_state": {"method": "r²SCAN", "program": "dft", "energy_above_hull_meV_per_atom": 0}, "notes_on_the_results": {"notes": ["By their coarse meshes of k-points, the list's energies can be several meV off.", "Spins are opposed in all of the Pd–Tc pairs at 3.79 Å and in none of the Pd–Pd pairs at 5.09 Å.", "This is the lowest state found from nine collinear starts. The list's distances and energies, per Pd or Tc atom, are from rougher runs with fewer k-points, on the structure relaxed from parallel spins. With the two compared states relaxed and with the full k-points, this state lies 102 meV per Pd or Tc atom below parallel spins. The list leaves out further states, from −50 up.", "Without a U, the gap in r²SCAN of a compound with moments on an open d shell can be several times too narrow."]}}